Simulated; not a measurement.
{"formula": "ZrPdIn", "space_group": "P6_3/mmc", "property": "orbital make-up of the electronic states", "method": {"name": "r²SCAN, with Löwdin's projections of the states", "program": "our DFT code", "known_error": "In our tests on 61 crystals, our DFT code and VASP agreed within 0.05 eV on a centre and 1 point on a share nine times in ten, but another choice of orbitals often changes a share by 10 to 60% of itself, and typically moves a centre by 0.1 eV, or by 0.3 for an early metal's d and 0.7 for a metal's p."}, "notes": ["Our DFT code projects the states on free atoms' orbitals, made orthogonal by Löwdin's method, and our own script averages over energy, so counts and shares are approximate.", "A shell's centre is the mean energy of the middle 80% of its filled states, over all its element's atoms, and its marks are the means around their 10% and 90% points. Its count includes its share of the bonds, so a formally empty shell has one too.", "Energies are from the Fermi level, and states are counted down to −12 eV, or −17 for Zr 4d, In 5s and In 5p. A shell may have gaps between its marks, so its centre is a mean and needn't be a level. Weight in a distant band can pull a mark far out, and the centre too.", "Densities of states are of both spins, and are converged to about 5%, except beside narrow peaks and in dips. Those at the Fermi level are averaged over about 0.1 eV, so beside a steep edge they take in its tail.", "The rest of the states lies in shells that aren't named, such as most elements' outer s, or in no orbital, as between the atoms. Most metals' empty p shells aren't projected on, so their neighbours' counts and shares take in part of that weight.", "These states are calculated without spin–orbit coupling, which would split In 5p."], "caution": "The crystal's structure or ground state is in some doubt; see the notes after the results.", "values": {"filled_shells": {"Zr 4d": {"electrons_per_atom": 3.0, "centre_eV": -2.07, "lower_mark_eV": -5.3, "upper_mark_eV": -0.4}, "Pd 4d": {"electrons_per_atom": 9.2, "centre_eV": -3.55, "lower_mark_eV": -4.6, "upper_mark_eV": -2.3}, "In 5s": {"electrons_per_atom": 1.1, "centre_eV": -6.37, "lower_mark_eV": -7.9, "upper_mark_eV": -2.1}, "In 5p": {"electrons_per_atom": 2.3, "centre_eV": -2.88, "lower_mark_eV": -5.5, "upper_mark_eV": -0.7}}, "states_at_the_fermi_level_per_eV_per_atom": 0.5, "mean_states_per_eV_per_atom_in_ranges_from_the_fermi_level": {"−1.5 to 0 eV": 0.61, "−0.3 to 0 eV": 0.49, "0 to 0.3 eV": 0.55, "0 to 1.5 eV": 0.69}, "shares_at_the_fermi_level_percent": {"Zr 4d": 52, "In 5p": 23, "Pd 4d": 13, "In 5s": 4, "the rest": 7}, "states_at_the_fermi_level_per_eV_per_atom_of_its_element": {"Zr 4d": 0.78, "Pd 4d": 0.2, "In 5s": 0.061, "In 5p": 0.35}}, "structure": {"cell": {"a": 4.752, "c": 5.821}, "sites": [["Zr", "2a", 0, 0, 0], ["Pd", "2c", "1/3", "2/3", 0.25], ["In", "2d", "1/3", "2/3", 0.75]], "relaxed_in": "r²SCAN", "starting_structure": "a calculated one from the Alexandria database"}, "ground_state": {"method": "r²SCAN", "program": "our DFT code", "energy_above_hull_meV_per_atom": 34, "magnetic_order": "none"}, "notes_on_the_results": {"notes": ["Within 1.5 eV of the Fermi level the density of states, per eV and atom and averaged over about 0.1 eV, is highest (1.09) at +1.20 eV. Within 1.5 eV of the Fermi level it is lowest (0.44) at −0.45 eV.", "The remaining notes are on the crystal's structure and ground state.", "The crystal lies 34 meV per atom above another structure of this formula, one from our own calculations in space group P-62c."]}, "run_times": {"this_property": ["Our DFT code, r²SCAN single point with density of states (6 atoms, 486 k-points, 2,816-point k-mesh for the density of states): 20 s on 4 vCPUs (AMD EPYC)."]}}